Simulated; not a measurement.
{"formula": "BeTe", "space_group": "P6_3mc", "property": "point defect", "of": {"defect": "interstitial Cu"}, "method": {"name": "r²SCAN supercell at one k-point, searched from several starting structures in PBEsol, corrected for its size, and set against HSE06's band edges", "program": "VASP 6.6.1, with our DFT code for the band edges and the permittivity, and pydefect 0.10.1 for the correction"}, "notes": ["Charges from +3 to −1 were calculated, in a supercell of 48 atoms whose images lie 10.3 Å apart. There, at one mean-value k-point, away from Γ, VASP relaxed 13 defect structures with PBEsol, and then, with r²SCAN, the best at each charge that the defect held. A relaxation stops, often at its first step in the second functional, once it is predicted to gain under 4 meV more in the first or 8 meV in the second, and that gain is counted. One that runs out of steps may have up to 50 meV left. The size correction (after Kumagai and Oba) uses a static permittivity of 7.9 to 8.3 by axis.", "Where Cu has a partly filled d or f shell, its levels are less sure, since r²SCAN misplaces such a shell.", "Each charge's spin was chosen at a k-point that splits degenerate levels, and in PBEsol unless another came close there, so a higher one may be the true one. Only the nearest neighbours are listed, so longer bonds may be left out. HSE06 often makes so wide a gap too narrow, by a few tenths of an eV or, in the widest, by over 2 eV, so levels may lie further from one edge or both than is given, and one just inside the true gap may be missed. The edges' error also passes into the formation energies of charged states, and of those with a shallow or localised carrier.", "The remaining notes are on the crystal's structure and ground state.", "The gap in r²SCAN is typically 20 to 30% too narrow, by our tests.", "With spin–orbit coupling a gap in r²SCAN is usually too narrow, so it needn't be nearer the real one than the gap without."], "values": {"host_band_gap_eV": 2.92, "stable_charges": [1, 0, -1], "transition_levels": [{"charges": "+1/0", "above_valence_band_eV": 1.99, "below_conduction_band_eV": 0.92}, {"charges": "0/-1", "above_valence_band_eV": 2.41, "below_conduction_band_eV": 0.5}], "formation_energy_with_fermi_level_at_valence_band_top_eV": {"+1": 0.78, "0": 2.78, "-1": 5.19}, "formation_energy_with_fermi_level_in_mid_gap_eV": 2.24, "growth_for_these_energies": {"favours_the_defect": "most", "chemical_potentials_from_elements_at_0_K_eV": {"Cu": 0.0}, "in_equilibrium_with": ["elemental Cu"]}, "unpaired_electrons": {"+1": 0, "0": 1, "-1": 0}, "capture_of_a_carrier": {"charge_before": 0, "captures": "hole", "zero_phonon_line_eV": 1.99, "relaxation_energy_eV": 0.18, "mean_phonon_energy_meV": 51, "huang_rhys_factor": 3.6, "classical_barrier_to_nonradiative_capture_eV": 4.43, "emission_peak_if_radiative_eV": 1.81, "emission_width_at_300_K_eV": 0.26}}, "structure": {"cell": {"a": 3.987, "c": 6.582}, "sites": [["Be", "2b", "1/3", "2/3", 0], ["Te", "2b", "1/3", "2/3", 0.3736]], "relaxed_in": "r²SCAN", "starting_structure": "a calculated one from the Materials Project"}, "ground_state": {"method": "r²SCAN", "program": "our DFT code", "energy_above_hull_meV_per_atom": 6, "magnetic_order": "none"}, "notes_on_the_results": {"notes": ["Aligned by the mean electrostatic potential, HSE06's valence-band top lies 0.28 eV below r²SCAN's, and its conduction-band bottom 0.07 eV above r²SCAN's, whose gap is 2.57 eV with the supercell's settings. These values leave out spin–orbit coupling, which narrows the ground state's gap by 0.29 eV. Unless it is said below, a deep level stays put while those edges move, so its depth changes by that edge's shift.", "At a charge of +1, it has 3 Be at 2.36 Å and 3 Te at 2.58 Å. At a charge of 0, with one unpaired electron and 35% of the atoms' spin on one Cu, it has 3 Be at 2.30 Å and 3 Te at 2.68 Å. At a charge of −1, it has 3 Be at 2.29 Å.", "At a charge of 0 the defect can capture a hole from the valence-band top, which frees 1.99 eV. The atoms then move, by 2.1 amu^½ Å in mass-weighted distance, and give 0.18 eV to phonons, so the emission peaks at 1.81 eV. Of that relaxation, 0.04 eV is the correction for the cell's size, mostly for the ions' polarisation beyond it. The motion and its forces are only those within the cell. By the forces that set off that motion, the phonons' mean energy is 51 meV, and so the Huang–Rhys factor is 3.6. That makes the band 0.23 eV wide at half its height in the cold, and 0.26 eV at 300 K. The two states' parabolas cross 4.4 eV up, which is the classical barrier to capture without light. Any error in HSE06's gap passes into these energies. Stiff modes rule the phonons' mean energy, so the Huang–Rhys factor is a lower bound. In our tests in GaN, this method's emission peaks were 0.15 to 0.9 eV too low.", "The remaining notes are on the crystal's structure and ground state.", "The crystal lies 6 meV per atom above another structure of this formula, one from the Materials Project in space group F-43m."], "on_the_method": {"known_error": "This sort of defect wasn't checked systematically, but donors' levels deeper than 0.1 eV were 0.4 eV from measured ones on average, and anion vacancies' 0.6 eV; formation energies were 0.5 eV off for Schottky and Frenkel pairs, nearly all in halides, and a like calculation of neutral oxygen vacancies was 0.8 eV off."}}, "run_times": {"this_property": ["Our DFT code, r²SCAN single point (4 atoms, 144 k-points): 3 s on 4 vCPUs (AMD EPYC).", "Our DFT code, HSE06 single point (4 atoms, 144 k-points): 9 s on 16 vCPUs (AMD EPYC).", "Our DFT code, r²SCAN single point with band energies (4 atoms, 320 k-points, bands at 4 k-points): 8 s on 4 vCPUs (AMD EPYC).", "Our DFT code, r²SCAN DFPT Γ-point phonons, permittivity and Born charges with their ground state (4 atoms, 144 k-points, 600-point k-mesh for the density and further k-points of its own for the field's response): 31 s on 4 vCPUs (AMD EPYC).", "pydefect, finite-size charge corrections, 15 runs: 2 to 3 s each on 4 vCPUs (AMD EPYC), summing to 33 s.", "Its runs, timed or not, include those on the perfect crystal, and any on an element, but not those behind its hull of competing phases."]}}